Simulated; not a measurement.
{"formula": "C8H7ClO2S", "space_group": "P2_1/c", "property": "refractive index and optical absorption", "method": {"name": "r²SCAN+rVV10 by independent particles, moved to HSE06's gap, without excitons, local fields, phonons or spin–orbit coupling", "program": "dft", "known_error": "In our tests on three crystals of molecules or rare-gas atoms the refractive index was 6 to 9% too high, partly because their relaxed cells are denser than the measured ones."}, "notes": ["The onsets rest on HSE06's gap, which is too narrow in such crystals, and leave out excitons, which lower a real edge and so take back much of that error, or reverse it. In our two tests, that gap lay 0.3 and 0.4 eV above the measured edge of absorption.", "Coordinates of k are in the reciprocal axes of the conventional cell.", "The remaining notes are on the crystal's structure and ground state.", "In a crystal of molecules, the gap in r²SCAN+rVV10 was typically 35 to 45% narrower than by G₀W₀ in our tests."], "values": {"refractive_index_at_long_wavelengths": 1.81, "electronic_permittivity": 3.28, "refractive_index_at_589_nm": 1.86, "refractive_index_at_589_nm_by_polarisation": {"along b": 1.84, "at 5° from c": 1.85, "nearly perpendicular to the bc plane": 1.9}, "birefringence_at_long_wavelengths": 0.06, "birefringence_at_589_nm": 0.061, "abbe_number": 22, "onset_of_direct_absorption_at_1_per_μm_eV": 4.1, "onset_above_band_gap_eV": 0.13, "onset_of_direct_absorption_at_10_per_μm_eV": 4.53, "direct_absorption_at_589_nm_per_μm": 0, "efficiency_of_an_ideal_solar_cell_0.5_μm_thick_by_direct_absorption_percent": 0.0}, "structure": {"cell": {"a": 5.625, "b": 5.105, "c": 28.579, "beta": 101.73}, "sites": [["C", "4e", -0.0021, 0.0338, 0.3256], ["C", "4e", 0.0986, 0.6548, 0.8007], ["C", "4e", 0.1146, 0.7153, 0.4677], ["C", "4e", 0.131, 0.138, 0.3683], ["C", "4e", 0.2165, 0.5009, 0.4418], ["C", "4e", 0.3355, 0.7376, 0.8183], ["C", "4e", 0.3705, 0.0575, 0.3847], ["C", "4e", 0.4731, 0.6306, 0.8596], ["H", "4e", -0.0069, 0.7368, 0.7681], ["H", "4e", 0.1864, 0.5993, 0.1882], ["H", "4e", 0.2085, 0.5053, 0.0123], ["H", "4e", 0.3052, 0.1406, 0.9684], ["H", "4e", 0.3556, 0.5833, 0.4244], ["H", "4e", 0.3423, 0.1959, 0.6272], ["H", "4e", 0.4801, 0.1369, 0.4171], ["O", "4e", 0.1041, 0.2427, 0.5367], ["O", "4e", 0.2836, 0.649, 0.9958], ["S", "4e", 0.0265, 0.6429, 0.6014], ["Cl", "4e", 0.4594, 0.5204, 0.2877]], "relaxed_in": "r²SCAN+rVV10", "starting_structure": "a measured one from the Crystallography Open Database"}, "ground_state": {"method": "r²SCAN+rVV10", "program": "dft", "energy_above_hull_meV_per_atom": 198, "magnetic_order": "none"}, "notes_on_the_results": {"notes": ["Every transition is moved up by 0.82 eV, which makes the least direct gap 3.99 eV, as in HSE06. The band gap in HSE06 is 3.97 eV, and without phonons nothing is absorbed between the two.", "The transition across r²SCAN+rVV10's least direct gap, at the zone-boundary point k = (0.5, 0, −1), is weak: its Kane energy 2|p|²/m is 0.01 eV, as a mean over polarisations. That is summed over the 2 transitions within about 0.03 eV of the lowest. The first transition at that point whose mean Kane energy is 1 eV or more lies 0.70 eV higher.", "Some polarisation reaches 1 per μm at 4.06 eV, and at 4.23 eV all of them do, a spread of 0.17 eV. The first polarisation lies at 33° from c and the last along b, 90° apart.", "Up to 11 eV, the mean ε₂, smoothed by 0.1 eV, has peaks of 5.1 at 4.9 eV, 3.6 at 6.2 eV and 2.4 at 8.0 eV.", "The remaining notes are on the crystal's structure and ground state.", "Its volume ends 7% smaller than in the measured structure from which it began. The calculation leaves out thermal and zero-point expansion."]}, "run_times": {"this_property": ["HSE06 single point with band energies (76 atoms, 12 k-points, bands at 7 k-points): 24 s on 32 vCPUs (AMD EPYC).", "r²SCAN+rVV10 single point with independent-particle optics (76 atoms, 24 k-points, 12-point k-mesh for the optics, 318 bands, k·p interpolation between the k-points): 26 s on 16 vCPUs (AMD EPYC).", "r²SCAN+rVV10 single point with independent-particle optics (76 atoms, 24 k-points, 1 k-point for the optics, 108 empty bands): 46 s on 16 vCPUs (Intel Xeon).", "Together these used 32 vCPU-minutes."]}}